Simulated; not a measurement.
{"formula": "BaCa2Zn2", "space_group": "P2_1/m", "property": "relaxed structure and formation energy", "method": {"name": "r²SCAN", "program": "dft", "known_error": "On alloys and other crystals with few anions or none in our tests, it missed measured formation enthalpies by 0.05 eV per atom and volumes by 1.5% on average. Its competing phases and elements may have used any of our builds. Put on one zero, their energies agreed within 0.13 meV per atom in nine of ten, but about one magnetic run in fifty ended in another state."}, "notes": ["The hull is built from a list of measured and predicted phases of these elements, in the same method. Most of those were relaxed by a learned potential and then loosely by DFT, which in a few left the potential's cell as it was.", "The states at the Fermi level are averaged over about 0.1 eV.", "A label such as Ca1 counts that element's sites, in the structure's order.", "The formation energy is relative to bcc Ba, fcc Ca and hcp Zn.", "r²SCAN can give a metal moments that are too large, or that the real one lacks, and can choose the wrong order."], "values": {"formation_energy_eV_per_atom": -0.126, "energy_above_hull_meV_per_atom": 75, "cohesive_energy_eV_per_atom": 1.96, "band_gap_eV": 0.0, "states_at_fermi_level_per_eV_per_atom": 0.86, "unenhanced_sommerfeld_coefficient_mJ_per_K2_per_mol_of_atoms": 2.02, "density_g_per_cm3": 3.44, "volume_Å3_per_atom": 33.65, "magnetic_order": "antiferromagnetic", "kind_of_order_is_decided_in_this_method": true, "net_moment_μB_per_formula_unit": 0.0, "dimensions_of_bonding": 3, "is_polar": false, "nearest_neighbours_Å": {"Zn–Zn": 2.54, "Ca–Zn": 3.0, "Ba–Zn": 3.44}, "neighbours": {"Ba": "7 Zn at 3.44 to 3.92 Å and 6 Ca (2 at 4.04, 2 at 4.06 and 2 at 4.07 Å)", "Ca1": "5 Zn at 3.00 to 3.22 Å, 2 Ca at 3.75 Å and 4 Ba (2 at 4.04 and 2 at 4.07 Å)", "Ca2": "4 Zn (2 at 3.11, 1 at 3.38 and 1 at 3.40 Å), 4 Ca (2 at 3.59 and 2 at 3.61 Å) and 2 Ba at 4.06 Å", "Zn1": "5 Ca at 3.11 to 3.40 Å and 4 Ba (2 at 3.79 and 2 at 3.89 Å)", "Zn2": "2 Zn at 2.54 Å (133° apart), 4 Ca (1 at 3.00, 1 at 3.08 and 2 at 3.22 Å) and 3 Ba (1 at 3.44 and 2 at 3.92 Å)"}, "lowest_mixture_of_other_formulas": [{"formula": "CaZn", "space_group": "Pnma", "share_of_atoms": 0.8, "formation_energy_eV_per_atom": -0.252, "structure_is_by_analogy": true}, {"formula": "Ba", "share_of_atoms": 0.2}], "energy_above_that_mixture_meV_per_atom": 75}, "structure": {"cell": {"a": 5.494, "b": 4.654, "c": 13.292, "beta": 98.07}, "sites": [["Ba", "2e", 0.178, 0.25, 0.2449], ["Ca", "2e", 0.3656, 0.25, 0.8964], ["Ca", "2e", 0.752, 0.25, 0.5027], ["Zn", "2e", 0.3011, 0.25, 0.6536], ["Zn", "2e", 0.9074, 0.25, 0.9953]], "relaxed_in": "r²SCAN", "before_relaxation": {"source": "a calculated one from the Alexandria database", "space_group": "P2_1/m", "cell": {"a": 5.688, "b": 4.515, "c": 13.245, "beta": 97.35}, "sites": [["Ba", "2e", 0.1781, 0.25, 0.247], ["Ca", "2e", 0.3609, 0.25, 0.8952], ["Ca", "2e", 0.7507, 0.25, 0.5016], ["Zn", "2e", 0.3017, 0.25, 0.6558], ["Zn", "2e", 0.8949, 0.25, 0.9889]]}}, "notes_on_the_results": {"notes": ["DFT reaches this structure both by itself and after a learned potential has taken the relaxation's first steps. No distortion of lower symmetry was looked for, except any that an order of spins or orbitals brings, so the crystal may be unstable against one.", "Another structure of this formula, one from Alexandria in space group Cmmm, lies 51 meV per atom below the crystal. That structure has a formation energy of −0.177 eV per atom and 33.9 Å³ per atom, and is listed with 5 atoms in its primitive cell. On its own mesh of k-points, that structure's gap is zero in r²SCAN."]}, "run_times": {"relaxation_and_ground_state": ["The learned potential PET-MAD, first guess at the structure, which DFT may not use (10 atoms): 10 s on 4 vCPUs (AMD EPYC).", "r²SCAN single point, 3 runs (10 atoms): from 14 s (100 k-points, light settings) to 2.0 min (32 k-points, spin-polarised) on 4 vCPUs (Intel Xeon), summing to 2.9 min.", "r²SCAN single point, 14 runs (spin-polarised): from 16 s (10 atoms, 112 k-points, light settings) to 99 s (20 atoms, 56 k-points, light settings) on 16 vCPUs (Intel Xeon), summing to 11 min.", "r²SCAN relaxation, 3 runs (spin-polarised): from 36 s (10 atoms, 50 k-points, 4 steps) to 1.8 min (20 atoms, 60 k-points, 5 steps) on 16 vCPUs (Intel Xeon), summing to 3.6 min.", "r²SCAN single point with band energies (20 atoms, 140 k-points, bands at 119 k-points, spin-polarised): 2.6 min on 16 vCPUs (Intel Xeon).", "Together these used 4.7 vCPU-hours."]}}